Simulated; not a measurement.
{"formula": "HfNiSn", "space_group": "F-43m", "property": "point defect", "of": {"defect": "Ge on Sn's site"}, "method": {"name": "r²SCAN supercell at one k-point, searched from several starting structures in PBEsol, corrected for its size, and set against HSE06's band edges", "program": "VASP 6.6.1, with our DFT code for the band edges and the permittivity, and pydefect 0.10.1 for the correction"}, "notes": ["An electron that might trap itself beside it wasn't sought. Only the nearest neighbours are listed, so longer bonds may be left out.", "The remaining notes are on the crystal's structure and ground state.", "In an intermetallic compound, boride, carbide or silicide of a transition metal, the gap in r²SCAN can be too wide as well as too narrow."], "caution": "The crystal's structure or ground state is in some doubt; see the notes after the results.", "structure": {"cell": {"a": 6.077}, "sites": [["Hf", "4a", 0, 0, 0], ["Ni", "4c", 0.25, 0.25, 0.25], ["Sn", "4b", 0.5, 0.5, 0.5]], "relaxed_in": "r²SCAN", "starting_structure": "a calculated one from the Materials Project"}, "values": {"host_band_gap_eV": 0.46, "stable_charges": [0], "transition_levels": [], "formation_energy_with_fermi_level_at_valence_band_top_eV": {"0": 0.22}, "formation_energy_with_fermi_level_in_mid_gap_eV": 0.22, "growth_for_these_energies": {"favours_the_defect": "most", "chemical_potentials_from_elements_at_0_K_eV": {"Ge": -0.36, "Sn": 0.0}, "in_equilibrium_with": ["solid HfNiGe (structure by analogy)"]}}, "ground_state": {"method": "r²SCAN", "program": "our DFT code", "energy_above_hull_meV_per_atom": 0, "magnetic_order": "none"}, "notes_on_the_results": {"notes": ["Charges from +2 to −2 were calculated, in a supercell of 48 atoms whose images lie 10.5 Å apart. There, at one mean-value k-point, away from Γ, VASP relaxed 15 defect structures with PBEsol, and then, with r²SCAN, the best at each charge that the defect held. A relaxation stops, often at its first step in the second functional, once it is predicted to gain under 4 meV more in the first or 8 meV in the second, and that gain is counted. One that runs out of steps may have up to 50 meV left. The size correction (after Kumagai and Oba) uses a static permittivity of 23.", "Aligned by the mean electrostatic potential, HSE06's valence-band top lies 0.07 eV below r²SCAN's, and its conduction-band bottom 0.08 eV below r²SCAN's, whose gap is 0.48 eV with the supercell's settings. These values leave out spin–orbit coupling, which narrows the ground state's gap by 0.07 eV. Unless it is said below, a deep level stays put while those edges move, so its depth changes by that edge's shift.", "The defect is neutral at every Fermi level, with no level in the gap.", "At a charge of 0, it has 4 Ni at 2.57 Å and 6 Hf at 2.99 Å, where Sn had 4 Ni at 2.63 Å and 6 Hf at 3.04 Å.", "The remaining notes are on the crystal's structure and ground state.", "Learned potentials relaxed some other structures of this formula and put them higher, and DFT didn't calculate them, so one may still be lower."], "on_the_method": {"known_error": "This sort of defect wasn't checked systematically, but donors' levels deeper than 0.1 eV were 0.4 eV from measured ones on average, and anion vacancies' 0.6 eV; formation energies were 0.5 eV off for Schottky and Frenkel pairs, nearly all in halides, and a like calculation of neutral oxygen vacancies was 0.8 eV off."}}, "run_times": {"this_property": ["Our DFT code, r²SCAN single point (3 atoms, 6×6×6 k-mesh): 5 s on 4 vCPUs (AMD EPYC).", "Our DFT code, HSE06 single point with band energies (3 atoms, 7×7×7 k-mesh, bands at 2 k-points): 20 s on 16 vCPUs (AMD EPYC).", "Our DFT code, r²SCAN single point with band energies (3 atoms, 7×7×7 k-mesh, bands at 4 k-points): 5 s on 4 vCPUs (AMD EPYC).", "Our DFT code, r²SCAN DFPT Γ-point phonons, permittivity and Born charges with their ground state (3 atoms, 7×7×7 k-mesh, further k-points of its own for the field's response): 38 s on 4 vCPUs (Intel Xeon Platinum 8259CL).", "pydefect, finite-size charge corrections, 12 runs: 2 to 3 s each on 4 vCPUs (AMD EPYC), summing to 25 s.", "Its runs, timed or not, include those on the perfect crystal, and any on an element, but not those behind its hull of competing phases."]}}